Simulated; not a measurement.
{"formula": "Ag3Al5", "space_group": "Cm", "property": "electric field gradients and quadrupole couplings", "method": {"name": "r²SCAN", "program": "dft", "known_error": "In our tests on 74 crystals, 83 quadrupole couplings of various elements lay typically 10% from the measured ones, and within 25% four times in five, though small ones can be far off."}, "notes": ["The gradients are for atoms at rest. Vzz is the tensor's principal value of largest size. A coupling is the size of eQVzz/h, for the isotope's tabulated quadrupole moment Q (Stone, IAEA, INDC(NDS)-0833, 2021). A site's number counts its element's sites in the structure's order."], "caution": "Some of these results are doubtful; see the notes after them.", "structure": {"cell": {"a": 17.988, "b": 2.91, "c": 5.014, "beta": 95.4}, "sites": [["Ag", "2a", 0, 0, 0], ["Ag", "2a", 0.1317, 0, 0.3798], ["Ag", "2a", 0.4973, 0, 0.5025], ["Al", "2a", 0.2519, 0, 0.7537], ["Al", "2a", 0.3767, 0, 0.1267], ["Al", "2a", 0.6244, 0, 0.8729], ["Al", "2a", 0.752, 0, 0.2471], ["Al", "2a", 0.8756, 0, 0.626]], "relaxed_in": "r²SCAN", "starting_structure": "a calculated one from the Alexandria database"}, "values": {"sites": {"Ag1": {"Vzz_1e21_V_per_m2": -1.79, "asymmetry": 0.85}, "Ag2": {"Vzz_1e21_V_per_m2": -2.25, "asymmetry": 0.51}, "Ag3": {"Vzz_1e21_V_per_m2": 0.93, "asymmetry": 0.63}, "Al1": {"Vzz_1e21_V_per_m2": -0.7, "asymmetry": 0.08, "Vzz_axis": "at 33° to its shortest bond (to Ag)", "isotope": "27Al", "quadrupole_coupling_size_MHz": 2.47, "highest_NQR_line_MHz": 0.741}, "Al2": {"Vzz_1e21_V_per_m2": -0.81, "asymmetry": 0.2, "Vzz_axis": "at 31° to its shortest bond (to Ag)", "isotope": "27Al", "quadrupole_coupling_size_MHz": 2.86, "highest_NQR_line_MHz": 0.852}, "Al3": {"Vzz_1e21_V_per_m2": -0.71, "asymmetry": 0.01, "Vzz_axis": "at 37° to its shortest bond (to Ag)", "isotope": "27Al", "quadrupole_coupling_size_MHz": 2.52, "highest_NQR_line_MHz": 0.755}, "Al4": {"Vzz_1e21_V_per_m2": -0.7, "asymmetry": 0.18, "Vzz_axis": "at 38° to its shortest bond (to Ag)", "isotope": "27Al", "quadrupole_coupling_size_MHz": 2.49, "highest_NQR_line_MHz": 0.743}, "Al5": {"Vzz_1e21_V_per_m2": -0.88, "asymmetry": 0.04, "Vzz_axis": "along a", "isotope": "27Al", "quadrupole_coupling_size_MHz": 3.1, "highest_NQR_line_MHz": 0.931}}}, "ground_state": {"method": "r²SCAN", "program": "dft", "energy_above_hull_meV_per_atom": 11, "magnetic_order": "none"}, "notes_on_the_results": {"notes": ["By Löwdin's projections, Al2's p orbital along the axis of Vzz holds 0.85 electrons, and the two across it 0.71 each on average; Al3's p orbital along the axis of Vzz holds 0.84 electrons, and the two across it 0.83 each on average; Al5's p orbital along the axis of Vzz holds 0.86 electrons, and the two across it 0.71 each on average. These counts move charge from anions to cations, so they compare only between sites with like neighbours, and to about 0.03 electron. In our tests an imbalance of under 0.2 electron followed the gradient poorly.", "At Ag1, Ag2 and Ag3, a coarser mesh of k-points may change the gradient by up to a quarter, or by 0.04 × 10²¹ V/m² where it is small.", "Where the asymmetry is near 1, Vzz's sign and axis say little."]}, "run_times": {"this_property": ["r²SCAN single point with electric field gradients, 2 runs (8 atoms): 12 s (1,620 k-points) and 27 s (3,136 k-points) on 16 vCPUs (AMD EPYC).", "r²SCAN single point (8 atoms, 720 k-points): 13 s on 16 vCPUs (AMD EPYC).", "Together these used 14 vCPU-minutes."]}}